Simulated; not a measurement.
{"material": "Cmcm Zr₃AlN(010) on Fm-3m Ir(110)", "family": "joints between two conductors", "design": {"substrate": "Ir", "film": "Zr3AlN", "fit": 1}, "method": "One abrupt interface between two stoichiometric slabs in vacuum, at 0 K, with the film strained to the substrate. Indices are on the axes of each space group's standard setting. Each crystal was relaxed beforehand in r²SCAN+rVV10 in VASP. The learned potential PET-MAD ranked its faces and endings, and with D3 chose the arrangement, and but for magnetic metals and some other magnets set the film's thinning and inner displacements and each slab's far face, which DFT holds as they are. r²SCAN+rVV10 in our DFT code (PAW, 480 eV, dipole correction) relaxed up to 6 Å on each side of the interface, and the same atoms of each slab alone, for up to three pairs of endings. The values are those of the pair with the highest work of separation less the cost of its two cuts, which is the potential's less what the bare slabs gain in DFT.", "check_against_measurements": {"summary": "The works were compared with published values for 30 pairs. The 6 pairs of solid elements, whose values rest on estimated surface energies, were 0.27 J/m² off (root mean square), but the 24 of a metal on a carbide, nitride or boride, mostly measured as liquid drops and then raised by 28% (the median by which the solid metals' calculated surface energies exceed their liquids' measured surface tensions), were 1.3 J/m² too high on average, and their differences hardly beat predicting none (1.15 against 1.26 J/m²). The work functions of 41 faces, nearly all of elements, were 0.31 eV off, and 0.11 eV too low on average. Works between other compounds, and the distance, are unchecked. About a fifth of the library was added after this comparison: most of its magnets, ordered alloys and semimetals, every crystal of over 24 atoms, and those with Pr, Nd or a noble gas.", "properties": {"work of separation": {"bar": "missed, with an error in a change of 1.18 J/m², against a bar of 0.45 and 1.44 for predicting no change", "least_change_taken_as_resolved": "1.45 J/m²"}, "contact potential": {"bar": "missed, with an error in a change of 0.41 eV, against a bar of 0.30 and 0.82 for predicting no change", "least_change_taken_as_resolved": "0.45 eV"}}}, "warnings": ["Nothing tests whether the two crystals would react, or whether this interface could be grown. Other faces, endings or oxygen contents can give very different values."], "caution": "Some of these results are doubtful; see the notes after them.", "substrate": {"formula": "Ir", "space_group": "Fm-3m", "lattice_lengths_A": [3.833, 3.833, 3.833], "face": "(110)", "cells_in_the_ending": 1, "outer_planes_before_relaxing": "Ir, Ir at 1.4 Å, Ir at 2.7 Å", "bare_work_function_eV": 5.04}, "film": {"formula": "Zr3AlN", "space_group": "Cmcm", "lattice_lengths_A": [3.361, 11.527, 8.983], "face": "(010)", "cells_in_the_ending": 1, "outer_planes_before_relaxing": "Al₂, Zr₂ at 1.5 Å, Zr at 2.4 Å, N₂ at 2.9 Å", "note": "The lattice lengths are the unstrained crystal's, and the bare levels the strained film's.", "bare_work_function_eV": 4.24}, "fit": "2 cells of Zr₃AlN(010) on 6 of Ir(110), with [100] along [1-1-1], in 62.3 Å² and 94 atoms; the film is strained by +4.5% and −1.2% in the plane and −0.8% along its normal", "values": {"work_of_separation_J_per_m2": 6.07, "shortest_distance_across_A": 2.32, "contact_potential_eV": -0.8}, "standard_errors": {}, "definitions": {"work_of_separation_J_per_m2": "The energy to part the interface into two relaxed slabs, with the film still strained.", "shortest_distance_across_A": "The shortest distance between an atom of the substrate and one of the film.", "contact_potential_eV": "The film's work function less the substrate's, on the bare faces that join."}, "search": ["the learned potential PET-MAD, with D3's dispersion, relaxed 30 placings of 3 pairs of endings, and has a work of separation of 6.00 J/m² for this one", "Zr₃AlN ends, before relaxing and in one cell of its face, in Al₂, Zr₂ at 1.5 Å, Zr at 2.4 Å, N₂ at 2.9 Å"], "other_endings": ["in the same DFT with Zr₃AlN ending in Zr₂, Zr at 0.9 Å, N₂ at 1.5 Å, Zr at 2.0 Å, which ranks 0.39 J/m² behind: contact potential −1.16 eV and work of separation 5.68 J/m² (its joined cell's furthest atom, of Zr, moved 1.08 Å)", "in the same DFT with Zr₃AlN ending in Al, Zr₂ at 1.5 Å, Zr at 2.4 Å, N₂ at 2.9 Å, which ranks 0.56 J/m² behind: contact potential −0.24 eV and work of separation 5.47 J/m² (its joined cell's furthest atom, of Ir, moved 0.73 Å)"], "bonding": "shortest distance across 2.32 Å (Al–Ir, the film's atom first); contacts within 1.17 times their covalent radii and 0.7 Å of both atoms' shortest: Al–Ir 32.1 per nm² at 2.32–2.98 Å, Zr–Ir 17.7 per nm² at 2.60–3.09 Å", "structure": {"cell_A": [[5.42, 3.833, 0.0], [-5.42, 7.665, 0.0], [0.0, 0.0, 35.84]], "symbols": "Ir Ir Ir Ir Ir Ir Ir Ir Ir Ir Ir Ir Ir Ir Ir Ir Ir Ir Ir Ir Ir Ir Ir Ir Ir Ir Ir Ir Ir Ir Ir Ir Ir Ir Ir Ir Ir Ir Ir Ir Ir Ir Ir Ir Ir Ir Ir Ir Ir Ir Ir Ir Ir Ir Zr Zr Zr N N Zr Zr Zr Al Al Zr Zr Zr N N Zr Zr Zr Al Al Zr Zr Zr N N Zr Zr Zr Al Al Zr Zr Zr N N Zr Zr Zr Al Al", "substrate_atoms": 54, "positions_from_the_learned_potential_A": [[-2.71, 3.83, 7.02], [-1.35, 5.75, 8.22], [-2.71, 3.83, 9.62], [-1.35, 5.75, 11.0], [-2.71, 3.83, 12.32], [-1.35, 5.74, 13.68], [2.68, 7.64, 15.1], [-1.38, 5.68, 16.37], [-2.43, 5.06, 18.96], [-2.71, 7.66, 7.02], [-1.35, 9.58, 8.22], [-2.71, 7.66, 9.62], [-1.35, 9.58, 11.0], [-2.71, 7.67, 12.32], [-1.37, 9.6, 13.7], [-2.66, 7.69, 15.07], [-1.36, 9.6, 16.42], [-2.57, 7.59, 17.86], [-5.42, 7.66, 7.02], [1.36, 1.92, 8.22], [-5.42, 7.66, 9.62], [1.36, 1.92, 11.0], [0.0, 0.0, 12.32], [1.36, 1.91, 13.66], [-5.39, 7.65, 15.04], [1.36, 1.95, 16.4], [-5.32, 7.65, 17.74], [0.0, 3.83, 7.02], [1.36, 5.75, 8.22], [0.0, 3.83, 9.62], [1.36, 5.75, 11.0], [0.0, 3.83, 12.32], [1.36, 5.76, 13.66], [-0.03, 3.78, 15.07], [1.26, 5.75, 16.31], [-0.06, 3.73, 17.93], [0.0, 7.66, 7.02], [-4.06, 5.75, 8.22], [0.0, 7.66, 9.62], [1.36, 9.58, 11.0], [0.0, 7.67, 12.32], [1.35, 9.58, 13.7], [-0.0, 7.69, 15.1], [-3.98, 5.79, 16.36], [0.19, 8.6, 18.38], [2.71, 3.83, 7.02], [-1.35, 1.92, 8.22], [2.71, 3.83, 9.62], [4.07, 5.75, 11.0], [2.71, 3.83, 12.32], [4.08, 5.73, 13.69], [2.69, 3.84, 15.04], [-1.33, 1.9, 16.41], [2.63, 3.97, 17.74], [2.4, 5.79, 28.81], [0.39, 8.62, 28.82], [2.75, 2.41, 27.91], [1.33, 4.41, 27.49], [-1.26, 8.08, 27.49], [0.04, 6.25, 26.79], [2.97, 4.97, 26.02], [-0.18, 9.43, 26.02], [1.4, 7.2, 24.49], [2.75, 2.41, 24.61], [1.21, 4.63, 23.18], [-1.12, 7.9, 23.27], [4.09, 3.38, 22.24], [2.76, 5.35, 21.69], [0.06, 9.12, 21.8], [1.43, 7.28, 21.11], [1.5, 4.23, 20.24], [-1.49, 8.22, 20.4], [-0.21, 6.18, 18.59], [3.99, 3.04, 19.38], [-0.31, 3.87, 28.81], [-2.32, 6.71, 28.82], [0.04, 0.5, 27.91], [-1.38, 2.5, 27.49], [-3.97, 6.17, 27.49], [-2.67, 4.33, 26.79], [0.26, 3.06, 26.02], [-2.89, 7.52, 26.02], [-1.31, 5.29, 24.49], [0.04, 0.5, 24.61], [-1.52, 2.69, 23.15], [-3.86, 5.98, 23.24], [1.38, 1.51, 22.22], [0.01, 3.38, 21.69], [-2.73, 7.19, 21.84], [-1.34, 5.27, 21.35], [-1.04, 2.07, 20.11], [-4.27, 6.62, 20.23], [2.45, 6.71, 18.13], [1.54, 1.74, 18.91]], "relaxed_positions_A": [[-2.71, 3.83, 7.02], [-1.35, 5.75, 8.22], [-2.71, 3.83, 9.62], [-1.35, 5.75, 11.0], [-2.71, 3.83, 12.32], [-1.35, 5.74, 13.68], [2.68, 7.64, 15.09], [-1.39, 5.7, 16.37], [-2.44, 5.05, 19.0], [-2.71, 7.66, 7.02], [-1.35, 9.58, 8.22], [-2.71, 7.66, 9.62], [-1.35, 9.58, 11.0], [-2.71, 7.67, 12.32], [-1.37, 9.59, 13.69], [-2.66, 7.68, 15.07], [-1.35, 9.59, 16.4], [-2.55, 7.57, 17.85], [-5.42, 7.66, 7.02], [1.36, 1.92, 8.22], [-5.42, 7.66, 9.62], [1.36, 1.92, 11.0], [0.0, 0.0, 12.32], [1.36, 1.91, 13.66], [-5.41, 7.65, 15.03], [1.35, 1.96, 16.37], [-5.31, 7.65, 17.72], [0.0, 3.83, 7.02], [1.36, 5.75, 8.22], [0.0, 3.83, 9.62], [1.36, 5.75, 11.0], [0.0, 3.83, 12.32], [1.36, 5.75, 13.67], [-0.03, 3.8, 15.06], [1.24, 5.75, 16.33], [-0.07, 3.72, 17.92], [0.0, 7.66, 7.02], [-4.06, 5.75, 8.22], [0.0, 7.66, 9.62], [1.36, 9.58, 11.0], [0.0, 7.67, 12.32], [1.35, 9.58, 13.7], [0.0, 7.69, 15.06], [-3.99, 5.79, 16.36], [0.21, 8.6, 18.4], [2.71, 3.83, 7.02], [-1.35, 1.92, 8.22], [2.71, 3.83, 9.62], [4.07, 5.75, 11.0], [2.71, 3.83, 12.32], [4.07, 5.73, 13.69], [2.7, 3.84, 15.04], [-1.32, 1.9, 16.38], [2.64, 3.95, 17.72], [2.39, 5.81, 28.83], [0.38, 8.64, 28.83], [2.74, 2.43, 27.92], [1.32, 4.43, 27.51], [-1.27, 8.1, 27.51], [0.03, 6.27, 26.81], [2.96, 4.99, 26.04], [-0.19, 9.45, 26.04], [1.39, 7.22, 24.51], [2.74, 2.43, 24.63], [1.19, 4.66, 23.19], [-1.11, 7.9, 23.27], [4.09, 3.37, 22.26], [2.77, 5.36, 21.7], [0.06, 9.13, 21.82], [1.41, 7.29, 21.1], [1.54, 4.2, 20.27], [-1.5, 8.24, 20.4], [-0.17, 6.16, 18.62], [4.0, 3.02, 19.36], [-0.32, 3.89, 28.83], [-2.33, 6.72, 28.83], [0.03, 0.52, 27.92], [-1.39, 2.52, 27.51], [-3.98, 6.18, 27.51], [-2.68, 4.35, 26.81], [0.25, 3.08, 26.04], [-2.9, 7.53, 26.04], [-1.32, 5.3, 24.51], [0.03, 0.51, 24.63], [-1.53, 2.72, 23.15], [-3.87, 5.98, 23.25], [1.38, 1.53, 22.23], [0.01, 3.38, 21.7], [-2.74, 7.2, 21.85], [-1.33, 5.29, 21.34], [-1.02, 2.05, 20.14], [-4.27, 6.65, 20.25], [2.51, 6.72, 18.11], [1.54, 1.73, 18.9]], "largest_force_eV_per_A": 0.042}, "notes_on_the_results": {"warnings": ["The joined cell has rearranged, moving an atom of Ir in Ir by 1.8 Å and an atom of Al in Zr₃AlN by 1.7 Å, and another search could end elsewhere."]}, "run_times": ["structure search with the learned potential PET-MAD and D3 (94 atoms): 254 s on 16 vCPUs (AMD EPYC).", "r²SCAN+rVV10 relaxation of a slab in our DFT code, 7 runs (40 to 94 atoms): 56 to 401 s each on 16 vCPUs (AMD EPYC, Intel Xeon).", "r²SCAN+rVV10 single point of a slab in our DFT code, 7 runs (40 to 94 atoms): 24 to 422 s each on 16 vCPUs (AMD EPYC, Intel Xeon)."]}